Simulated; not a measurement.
{"formula": "LaNiRuP2", "space_group": "I-4m2", "property": "orbital make-up of the electronic states", "method": {"name": "r²SCAN, with Löwdin's projections of the states", "program": "our DFT code", "known_error": "In our tests on 61 crystals, our DFT code and VASP agreed within 0.05 eV on a centre and 1 point on a share nine times in ten, but another choice of orbitals often changes a share by 10 to 60% of itself, and typically moves a centre by 0.1 eV, or by 0.3 for an early metal's d and 0.7 for a metal's p."}, "notes": ["Our DFT code projects the states on free atoms' orbitals, made orthogonal by Löwdin's method, and our own script averages over energy, so counts and shares are approximate.", "A shell's centre is the mean energy of the middle 80% of its filled states, over all its element's atoms, and its marks are the means around their 10% and 90% points. Its count includes its share of the bonds, so a formally empty shell has one too.", "Energies are from the Fermi level, and states are counted down to −12 eV, or −17 for La 5d and P 3p. A shell may have gaps between its marks, so its centre is a mean and needn't be a level. Weight in a distant band can pull a mark far out, and the centre too.", "Densities of states are of both spins, and are converged to about 5%, except beside narrow peaks and in dips. Those at the Fermi level are averaged over about 0.1 eV, so beside a steep edge they take in its tail.", "The rest of the states lies in shells that aren't named, such as most elements' outer s, or in no orbital, as between the atoms. Most metals' empty p shells aren't projected on, so their neighbours' counts and shares take in part of that weight.", "The d shell of La is wide enough to take in part of the neighbours' states, so its weight in the filled states and at the Fermi level can be too high.", "The f shell of La is empty in the free atom, so its count is mixed in from other states, and its weight in the filled states and at the Fermi level depends much on the projection."], "caution": "The crystal's structure or ground state is in some doubt; see the notes after the results.", "structure": {"cell": {"a": 3.821, "c": 11.726}, "sites": [["La", "2a", 0, 0, 0], ["Ni", "2c", 0, 0.5, 0.25], ["Ru", "2d", 0, 0.5, 0.75], ["P", "4e", 0, 0, 0.3576]], "relaxed_in": "r²SCAN", "starting_structure": "a calculated one from the Alexandria database"}, "values": {"filled_shells": {"La 5d": {"electrons_per_atom": 2.2, "centre_eV": -2.85, "lower_mark_eV": null, "upper_mark_eV": -0.3}, "La 4f": {"electrons_per_atom": 0.2, "centre_eV": -1.91, "lower_mark_eV": -5.7, "upper_mark_eV": -0.2}, "Ni 3d": {"electrons_per_atom": 8.8, "centre_eV": -2.69, "lower_mark_eV": -4.7, "upper_mark_eV": -1.3}, "Ru 4d": {"electrons_per_atom": 7.4, "centre_eV": -3.46, "lower_mark_eV": -6.4, "upper_mark_eV": -1.0}, "P 3p": {"electrons_per_atom": 3.5, "centre_eV": -4.55, "lower_mark_eV": -6.3, "upper_mark_eV": -1.5}}, "states_at_the_fermi_level_per_eV_per_atom": 0.67, "mean_states_per_eV_per_atom_in_ranges_from_the_fermi_level": {"−1.5 to 0 eV": 0.52, "−0.3 to 0 eV": 0.68, "0 to 0.3 eV": 0.47, "0 to 1.5 eV": 0.61}, "shares_at_the_fermi_level_percent": {"Ru 4d": 26, "La 5d": 22, "P 3p": 21, "Ni 3d": 21, "La 4f": 3, "the rest": 7}, "states_at_the_fermi_level_per_eV_per_atom_of_its_element": {"La 5d": 0.72, "La 4f": 0.11, "Ni 3d": 0.7, "Ru 4d": 0.88, "P 3p": 0.35}}, "ground_state": {"method": "r²SCAN", "program": "our DFT code", "energy_above_hull_meV_per_atom": 67, "magnetic_order": "ferromagnetic", "kind_of_order_is_decided_in_this_method": false}, "notes_on_the_results": {"notes": ["Part of La 5d lies far down, among the s bands, which pull its lower mark down to −8.9 eV, so that isn't given as a value.", "Within 1.5 eV of the Fermi level the density of states, per eV and atom and averaged over about 0.1 eV, is highest (0.90) at +0.70 eV. It stays above half of that from +0.18 to +1.28 eV. Within 1.5 eV of the Fermi level it is lowest (0.34) at +1.40 eV.", "The remaining notes are on the crystal's structure and ground state.", "The magnetic order is undecided, since the lowest states are too close to rank with confidence. DFT often gives a metal weak moments that the real one lacks, so this one's may not be real."]}, "run_times": {"this_property": ["Our DFT code, r²SCAN single point with density of states (5 atoms, 10×10×10 k-mesh, 18×18×18 k-mesh for the density of states, spin-polarised): 43 s on 16 vCPUs (AMD EPYC)."]}}